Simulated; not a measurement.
{"formula": "CePuH2Cl4", "space_group": "P-6m2", "property": "orbital make-up of the electronic states", "method": {"name": "r²SCAN+rVV10, with Löwdin's projections of the states", "program": "our DFT code", "known_error": "In our tests on 61 crystals, our DFT code and VASP agreed within 0.05 eV on a centre and 1 point on a share nine times in ten, but another choice of orbitals often changes a share by 10 to 60% of itself, and typically moves a centre by 0.1 eV, or by 0.3 for an early metal's d and 0.7 for a metal's p."}, "notes": ["Our DFT code projects the states on free atoms' orbitals, made orthogonal by Löwdin's method, and our own script averages over energy, so counts and shares are approximate.", "A shell's centre is the mean energy of the middle 80% of its filled states, over all its element's atoms, and its marks are the means around their 10% and 90% points. Its count includes its share of the bonds, so a formally empty shell has one too.", "In reality the 5f states of Pu are much changed by spin–orbit coupling and by correlation, which are left out, so their figures are only a rough guide.", "The shares of the highest filled and the lowest empty state are means over any states that are degenerate with them. Those within 0.3 eV can differ, since a flatter band nearby can outweigh that state.", "The rest of the states lies in shells that aren't named, such as most elements' outer s, or in no orbital, as between the atoms. Most metals' empty p shells aren't projected on, so their neighbours' counts and shares take in part of that weight.", "The d shells of Ce and Pu are wide enough to take in part of the neighbours' states, so their weight in the filled states can be too high.", "These states are calculated without spin–orbit coupling, which would split Ce 4f.", "The remaining notes are on the crystal's structure and ground state.", "r²SCAN leaves the 4f electron of trivalent Ce at the Fermi level, which can make an insulator a metal. A partly filled 4f shell has several states in r²SCAN, and a calculation can end in one that is up to 0.1 eV per atom above the lowest.", "A partly filled 5f shell has several states in r²SCAN, and a calculation can end in one that is up to 0.1 eV per atom above the lowest, with another gap and another ranking of the magnetic orders.", "r²SCAN puts the filled 5f levels of plutonium too high and the empty ones too low, so the real gap may be much wider than r²SCAN's, as it was by 1.5 to 2 eV in our tests of three dioxides.", "r²SCAN+rVV10 can choose the wrong magnetic order, or give one to a crystal that really has none."], "caution": "The crystal's structure or ground state is in some doubt; see the notes after the results.", "values": {"filled_shells": {"Ce 5d": {"electrons_per_atom": 1.7, "centre_eV": null, "lower_mark_eV": null, "upper_mark_eV": -3.0}, "Ce 4f": {"electrons_per_atom": 1.2, "centre_eV": -0.34, "lower_mark_eV": -3.5, "upper_mark_eV": 0.0}, "Pu 6d": {"electrons_per_atom": 1.9, "centre_eV": null, "lower_mark_eV": null, "upper_mark_eV": -3.0}, "Pu 5f": {"electrons_per_atom": 5.3, "centre_eV": -1.19, "lower_mark_eV": -2.8, "upper_mark_eV": -0.5}, "H 1s": {"electrons_per_atom": 1.1, "centre_eV": -3.64, "lower_mark_eV": -5.8, "upper_mark_eV": -2.9}, "Cl 3p": {"electrons_per_atom": 5.3, "centre_eV": -4.44, "lower_mark_eV": -5.5, "upper_mark_eV": -3.5}}, "shares_within_0.3_eV_of_the_valence_band_top_percent": {"Ce 4f": 98, "Cl 3p": 1, "Ce 5d": 1}, "shares_within_0.3_eV_of_the_conduction_band_bottom_percent": {"Pu 5f": 92, "Pu 6d": 4, "Cl 3p": 3, "H 1s": 1, "the rest": 1}, "shares_of_the_highest_filled_state_percent": {"Ce 4f": 98, "Cl 3p": 1}, "shares_of_the_lowest_empty_state_percent": {"Pu 5f": 92, "Pu 6d": 3, "Cl 3p": 3, "the rest": 1}}, "structure": {"cell": {"a": 3.92, "c": 12.858}, "sites": [["Ce", "1a", 0, 0, 0], ["Pu", "1b", 0, 0, 0.5], ["H", "1c", "1/3", "2/3", 0], ["H", "1f", "2/3", "1/3", 0.5], ["Cl", "2h", "1/3", "2/3", 0.3637], ["Cl", "2i", "2/3", "1/3", 0.1392]], "relaxed_in": "r²SCAN+rVV10", "starting_structure": "a calculated one from the Open Quantum Materials Database"}, "ground_state": {"method": "r²SCAN+rVV10", "program": "our DFT code", "energy_above_hull_meV_per_atom": 22, "magnetic_order": "antiferromagnetic"}, "notes_on_the_results": {"notes": ["Part of Ce 5d lies far down, among the s bands, which pull its lower mark down to −11.2 eV, and can pull its centre too, which comes out at −4.56 eV, so neither is given as a value.", "Part of Pu 6d lies far down, among the s bands, which pull its lower mark down to −15.7 eV, and can pull its centre too, which comes out at −5.68 eV, so neither is given as a value.", "Energies are from the valence-band top, and states are counted down to −12 eV, or −17 for Ce 5d, Pu 6d and Cl 3p. A shell may have gaps between its marks, so its centre is a mean and needn't be a level. Weight in a distant band can pull a mark far out, and the centre too.", "The remaining notes are on the crystal's structure and ground state.", "The ground state's moments on plutonium are the spins alone, without the orbital moments that spin–orbit coupling brings. The real moments on plutonium, and their order, may be quite different, or they may vanish.", "A distortion to a lower symmetry strains the crystal by up to 0.2% and shifts atoms by up to 0.02 Å, which is averaged out in the structure that is given."]}, "run_times": {"this_property": ["Our DFT code, r²SCAN+rVV10 single point with density of states (16 atoms, 120 k-points, 630-point k-mesh for the density of states, spin-polarised): 51 min on 16 vCPUs (Intel Xeon)."]}}